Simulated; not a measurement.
{"formula": "Ba3Sc2TaO9", "space_group": "P-3m1", "property": "electric field gradients and quadrupole couplings", "method": {"name": "r²SCAN", "program": "dft", "known_error": "In our tests on 74 crystals, none a known magnet or with a U, 83 quadrupole couplings lay typically 10% from the measured ones, but small ones can be far off, and in four salts with nearly degenerate d orbitals Fe's Mössbauer splittings were mostly 1.6 to 3 times too large."}, "notes": ["The gradients are for atoms at rest. Vzz is the tensor's principal value of largest size. A coupling is the size of eQVzz/h, for the isotope's tabulated quadrupole moment Q (Stone, IAEA, INDC(NDS)-0833, 2021). A site's number counts its element's sites in the structure's order.", "Spin–orbit coupling is left out, which can move the gradients at and beside Ta. In our tests it moved some heavy elements' by next to nothing, and Bi's in Bi₂Se₃ by over half.", "The gradients are those of the magnetic state, whose order, uneven filling of the orbitals or slight distortion can give a site a gradient or an asymmetry that the structure's symmetry forbids. Where it makes a site's atoms differ, the largest is given. An NQR line leaves out the hyperfine field of that order, which would split it.", "The remaining notes are on the crystal's structure and ground state.", "r²SCAN can give a metal moments that are too large, or that the real one lacks, and can choose the wrong order."], "caution": "Some of these results are doubtful; see the notes after them.", "values": {"sites": {"Ba1": {"Vzz_1e21_V_per_m2": 1.07, "asymmetry": 0.0, "isotope": "137Ba", "quadrupole_coupling_size_MHz": 6.11, "highest_NQR_line_MHz": 3.06}, "Ba2": {"Vzz_1e21_V_per_m2": -0.31, "asymmetry": 0.0, "isotope": "137Ba", "quadrupole_coupling_size_MHz": 1.76, "highest_NQR_line_MHz": 0.882}, "Sc": {"Vzz_1e21_V_per_m2": -0.26, "asymmetry": 0.0, "Vzz_axis": "along c", "isotope": "45Sc", "quadrupole_coupling_size_MHz": 1.39, "highest_NQR_line_MHz": 0.298}, "Ta": {"Vzz_1e21_V_per_m2": 0.42, "asymmetry": 0.0, "isotope": "181Ta", "quadrupole_coupling_size_MHz": 32.4, "highest_NQR_line_MHz": 6.95}, "O1": {"Vzz_1e21_V_per_m2": -3.78, "asymmetry": 0.26, "isotope": "17O", "quadrupole_coupling_size_MHz": 2.34, "highest_NQR_line_MHz": 0.693}, "O2": {"Vzz_1e21_V_per_m2": -0.33, "asymmetry": 0.23, "isotope": "17O", "quadrupole_coupling_size_MHz": 0.205, "highest_NQR_line_MHz": 0.061}}}, "structure": {"cell": {"a": 5.843, "c": 7.201}, "sites": [["Ba", "1a", 0, 0, 0], ["Ba", "2d", "1/3", "2/3", 0.3292], ["Sc", "2d", "1/3", "2/3", 0.8308], ["Ta", "1b", 0, 0, 0.5], ["O", "3e", 0.5, 0, 0], ["O", "6i", 0.1612, 0.8388, 0.6593]], "relaxed_in": "r²SCAN", "starting_structure": "a calculated one from the Alexandria database"}, "ground_state": {"method": "r²SCAN", "program": "dft", "energy_above_hull_meV_per_atom": 31, "magnetic_order": "ferromagnetic", "kind_of_order_is_decided_in_this_method": false}, "notes_on_the_results": {"notes": ["At Ba1, Ba2, Ta, O1 and O2, a coarser mesh of k-points may change the gradient by up to a quarter, or by 0.04 × 10²¹ V/m² where it is small.", "The remaining notes are on the crystal's structure and ground state.", "The magnetic order is undecided, since the lowest states are too close to rank with confidence.", "The ground state's Fermi level lies about 0.2 eV below a gap of about 3.7 eV, with 1 hole between them for every 15 atoms. The crystal's carriers and moments are those of holes in its anions' p bands. A functional without exact exchange spreads such holes too far, and so can a hybrid on the same symmetric structure. A real crystal would probably trap them, on single anions or in bonds between two, and not be a magnetic metal."]}, "run_times": {"this_property": ["r²SCAN single point with electric field gradients, 2 runs (15 atoms, spin-polarised): 22 s (525 k-points) and 38 s (972 k-points) on 16 vCPUs (AMD EPYC)."]}}